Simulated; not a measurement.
{"material": "amorphous Si₇₀N₃₀ at 2.607 g/cm³", "nominal_atomic_percent": {"N": 30.0, "Si": 70.0}, "how_its_cells_were_made": "Learned potentials (NEPs) cooled 6 melts of about 100 atoms (starting temperature 3100 to 3200 K) at 5.4 to 22 K/ps, at the stated density. Of several coolings of each, the amorphous one of lowest energy was annealed by the learned potential PET-MAD. The amorphous ones were 6 from NEP89. VASP, in r²SCAN+rVV10 without spin, then relaxed each glass's atoms at 0 K. Springs hindered gas molecules from forming while it was hot. The density is an input. So fast a quench leaves far more dangling bonds than a real film has, and the composition may really crystallise or unmix.", "cell": "Number 3 of 6. One cell's values scatter about the glass's.", "atoms_in_the_cell": {"N": 30, "Si": 70}, "structure": {"method": "A learned potential's quench, last relaxed in r²SCAN+rVV10 by our DFT code.", "cubic_cell_side_angstrom": 11.497, "positions_angstrom": {"N": [[7.09, 8.37, 8.03], [2.22, 11.16, 7.12], [8.5, 0.38, 2.64], [0.43, 1.92, 7.39], [4.87, 9.36, 0.0], [2.84, 3.16, 9.55], [9.29, 2.41, 3.72], [7.45, 1.14, 5.27], [6.63, 10.17, 6.43], [6.67, 10.87, 9.38], [5.1, 2.36, 11.04], [9.44, 2.69, 6.53], [2.11, 4.13, 6.59], [10.14, 3.2, 9.43], [3.39, 10.37, 4.62], [6.01, 10.98, 3.68], [4.61, 3.15, 7.36], [6.86, 1.63, 7.85], [0.21, 2.86, 4.76], [4.4, 9.52, 8.1], [4.81, 0.62, 6.16], [7.04, 2.4, 1.62], [7.87, 1.69, 10.56], [9.42, 0.71, 8.53], [9.73, 2.85, 0.96], [6.45, 11.42, 0.71], [7.12, 3.92, 6.21], [2.32, 1.54, 5.1], [4.13, 0.75, 8.84], [9.53, 4.92, 4.81]], "Si": [[7.72, 2.33, 6.5], [7.56, 5.51, 1.94], [6.11, 3.81, 2.07], [2.42, 8.63, 2.14], [8.01, 8.46, 11.2], [2.08, 2.08, 1.93], [8.85, 0.83, 4.3], [2.59, 4.36, 10.89], [3.75, 10.27, 1.1], [4.39, 7.61, 11.42], [0.61, 7.32, 1.29], [3.19, 0.13, 5.78], [1.67, 7.73, 6.15], [3.69, 8.04, 7.39], [3.59, 6.13, 8.71], [6.69, 6.9, 5.07], [9.32, 6.09, 7.87], [6.54, 1.59, 0.2], [9.56, 5.64, 3.18], [4.91, 4.1, 0.01], [2.47, 5.58, 5.52], [2.0, 9.33, 4.31], [2.95, 5.14, 3.22], [5.59, 6.0, 10.09], [7.48, 8.66, 6.33], [1.51, 4.25, 1.52], [5.41, 4.17, 6.18], [10.05, 3.29, 4.95], [7.51, 7.13, 9.22], [2.07, 7.69, 10.96], [3.68, 1.76, 10.17], [1.42, 5.89, 9.63], [4.66, 6.36, 6.07], [10.43, 11.03, 5.47], [8.97, 3.04, 10.82], [10.35, 8.18, 11.12], [7.73, 0.78, 9.09], [6.23, 11.44, 5.36], [10.26, 2.19, 7.99], [10.13, 5.87, 11.29], [1.29, 2.73, 6.09], [7.93, 5.19, 11.12], [3.59, 1.82, 3.64], [11.16, 9.54, 1.68], [0.54, 0.16, 7.31], [3.23, 10.75, 8.52], [0.27, 10.77, 3.65], [10.7, 11.15, 9.14], [6.42, 10.15, 11.02], [7.73, 8.68, 2.02], [9.63, 8.87, 5.46], [7.12, 10.92, 2.28], [5.12, 1.53, 7.62], [10.72, 4.89, 9.3], [6.25, 7.19, 2.85], [10.66, 4.33, 1.48], [4.06, 6.98, 2.21], [11.07, 8.91, 9.0], [8.69, 2.08, 2.14], [4.32, 11.07, 3.28], [6.14, 9.81, 8.07], [2.38, 0.55, 0.25], [3.23, 3.98, 8.01], [4.72, 3.75, 3.93], [0.92, 1.51, 3.82], [10.9, 7.69, 7.02], [9.69, 8.09, 3.17], [1.6, 9.7, 9.91], [0.27, 11.09, 11.27], [8.2, 5.28, 5.92]]}}, "density": {"method": "It's an input.", "g_per_cm3": 2.61}, "pressure": {"method": "The static pressure at that density, in r²SCAN+rVV10 by our DFT code.", "known_error": "It was within 1.5 GPa of VASP's in 19 films. It depends on the quench, and isn't a prediction of a deposited film's stress.", "gpa": -0.9}, "thermal_conductivity": {"method": "Calculated by the harmonic theory of Allen and Feldman, in r²SCAN+rVV10 without spin, by our plane-wave PAW DFT code. That relaxed the cell's atoms again at its volume, to 0.003 eV/Å, and found its force constants by perturbation theory, at 500 eV and the k-point (¼, ¼, ¼). They were interpolated to 4×4×4 wavevectors. The long-ranged forces of the Born charges are left out in this cell, where the filled and empty levels at that k-point, which may be a defect's, lie within 0.5 eV, and the levels there are smeared by 0.05 eV. A mode's diffusivity sums its couplings to the others by the heat flux, and we gave that sum's delta function a Gaussian's standard deviation of 1.4 meV, which is four spacings of the lower half of the modes. The modes have Bose–Einstein statistics, and the structure is frozen at every temperature. Anharmonicity, the long free paths of sound waves, any electrons' heat and a film's interfaces are left out.", "known_error": "It failed its check, and can read far too low. For 17 films of silicon nitride, silicon and carbon at room temperature, it gave a median 0.7 of the measured value, and 0.4 to 1.0 for eight in ten. It told them apart no better than one constant does. Hydrogenated silicon came out at a third of the measured value, and a bulk diamond-like carbon at under a tenth. Three carbon films read 0.8 to 1.5 at room temperature, and 0.4 to 0.9 at 100 K.", "cautions": ["Some of these results are doubtful; see the notes after them."], "at_300_k_w_per_m_k": 0.873, "along_x_y_and_z_at_300_k_w_per_m_k": [0.858, 0.8, 0.96], "by_temperature_w_per_m_k": {"100 K": 0.429, "150 K": 0.62, "200 K": 0.742, "250 K": 0.821, "300 K": 0.873, "400 K": 0.934, "500 K": 0.967, "600 K": 0.986}, "notes_on_the_results": {"cautions": ["In this cell, halving or doubling the Gaussian changes the value at 100 K by 11%."]}}, "run_times": ["r²SCAN+rVV10 relaxation, perturbation theory and Allen–Feldman sums in our DFT code (100 atoms): 644 s on 16 vCPUs (AMD EPYC)."]}